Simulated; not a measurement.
{"formula": "SrCu2(BO3)2", "space_group": "I4/mcm", "property": "band gap and magnetic moments under pressure", "method": {"name": "r²SCAN, from cells of slightly less and more volume with the shape and atoms relaxed, at 0 K", "program": "dft", "known_error": "In our tests of r²SCAN on nine mostly stiff crystals without moments, the gap's dE/d ln V was on average 1.0 eV from the measured one and its dE/dP 7 meV per GPa, though a soft crystal's error per GPa can be many times that, and those tests say nothing of a magnet's slopes."}, "notes": ["The remaining notes are on the crystal's structure and ground state.", "A non-collinear magnetic order, of which none was calculated, may be lower.", "r²SCAN can choose the wrong magnetic order, or give one to a crystal that really has none."], "caution": "Some of these results are doubtful; see the notes after them.", "values": {"gap_slope_with_pressure_meV_per_GPa": 8.0, "gap_slope_with_log_volume_eV": -0.47, "least_direct_gap_slope_with_log_volume_eV": -0.56, "log_moment_slope_with_log_volume": 0.03, "hydrostatic_bulk_modulus_GPa": 58.7}, "structure": {"cell": {"a": 9.018, "c": 6.652}, "sites": [["Sr", "4a", 0, 0, 0.25], ["Cu", "8h", 0.1146, 0.6146, 0], ["B", "8h", 0.2959, 0.7959, 0], ["O", "8h", 0.4026, 0.9026, 0], ["O", "16k", 0.1461, 0.8276, 0]], "relaxed_in": "r²SCAN", "starting_structure": "a measured one from the Crystallography Open Database"}, "ground_state": {"method": "r²SCAN", "program": "dft", "energy_above_hull_meV_per_atom": 35, "band_gap_eV": 1.48, "magnetic_order": "antiferromagnetic"}, "notes_on_the_results": {"notes": ["With 2% less and more volume (steps of 0.02 in ln V), and the shape and atoms relaxed, in the same magnetic order, the pressure changes by +1.23 and −1.11 GPa, which is a bulk modulus of 58.7 GPa. Each 1% of volume changes a by 0.09% and c by 0.81%.", "The r²SCAN gap changes by +9 meV when squeezed and by −9 meV when stretched, so dE/d ln V is −0.47 eV and dE/dP is 8.0 meV per GPa.", "The least direct gap changes by +11 meV when squeezed and by −11 meV when stretched, so its dE/d ln V is −0.56 eV and its dE/dP is 9.6 meV per GPa.", "The integral of the spin density's size, which is 0.19 μB per atom, changes by −0.05% when squeezed and by +0.05% when stretched, so d ln m/d ln V is 0.03.", "A slope of under 1 eV in the volume is within the method's error, so even its sign is unsure.", "The remaining notes are on the crystal's structure and ground state.", "Without a U, the gap in r²SCAN of a compound with moments on an open d shell can be several times too narrow."]}, "run_times": {"this_property": ["r²SCAN relaxation in a fixed cell, 6 runs (22 atoms, 144 k-points, spin-polarised): from 31 s (2 steps) to 80 s (4 steps) on 16 vCPUs (AMD EPYC), summing to 5.3 min.", "r²SCAN single point with band energies, 3 runs (22 atoms, 144 k-points, bands at 38 k-points, spin-polarised): 29 to 38 s each on 16 vCPUs (AMD EPYC), summing to 1.7 min.", "Together these used 1.9 vCPU-hours."]}}